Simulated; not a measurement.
{"formula": "BaHo2ZnO5", "space_group": "Pnma", "property": "the electronic and static permittivities, Born charges and optical vibrations at Γ", "method": {"name": "the dielectric response, starting from the crystal as relaxed in PBE+D3", "program": "our DFT code", "run_in": "PBE+D3", "as_run": ["Our DFT code calculated the response to a field and the vibrations at Γ by perturbation theory in PBE+D3, for the relaxed crystal."], "by_quantity": ["birefringence: PBE+D3, of the electrons alone, at long wavelengths; in size", "refractive index: PBE+D3, of the electrons alone, at long wavelengths"], "in_general": "Perturbation theory gives the electronic permittivity and, except in most magnets, the Born charges. Where it can't take the ground state's functional, another stands in. Harmonic vibrations give the ions' part. Against measurements, r²SCAN's electronic permittivity was typically 5% off (HSE06's 2%), at worst 31% high or 66% low, and the top frequency 3%. Across 120 crystals, r²SCAN's static permittivity was typically 4% off below 20, and 21% above. Our DFT code gives the electrons' response and force constants. A repeat uses VASP. Our own scripts take slopes where runs give only forces or Berry phases, impose symmetry and sum rules, find the modes, and apply Gonze and Lee's formulas.", "caveats": ["Our PAW files hold the 4f electrons of Ho in the core, as those of a trivalent ion, so its 4f moments and levels are left out unless a method treats that shell by name."]}, "notes": ["Our DFT code calculated the response to a field and the vibrations at Γ by perturbation theory in PBE+D3, for the relaxed crystal."], "values": {"electronic_permittivity": 4.55, "static_permittivity": 20.5, "refractive_index": 2.132, "birefringence": 0.025, "lowest_optical_vibration_at_Γ_in_cm⁻¹": 52, "highest_vibration_at_Γ_without_the_longitudinal_shift_in_cm⁻¹": 597, "highest_vibration_at_Γ_with_the_longitudinal_shift_in_cm⁻¹": 597}, "structure": {"cell": {"a": 12.28, "b": 5.689, "c": 7.043}, "sites": [["Ba", "4c", 0.1005, 0.25, 0.0781], ["Ho", "4c", 0.2077, 0.25, 0.6203], ["Ho", "4c", 0.4255, 0.25, 0.9006], ["Zn", "4c", 0.3494, 0.25, 0.3087], ["O", "4c", 0.4, 0.25, 0.576], ["O", "8d", 0.0653, 0.5014, 0.6648], ["O", "8d", 0.2242, 0.0003, 0.3595]], "relaxed_in": "PBE+D3", "starting_structure": "a measured one from the Crystallography Open Database"}, "notes_on_the_results": {"notes": ["Electronic permittivity ε∞, with the ions held: 4.60 along a, 4.55 along b and 4.49 along c, with a mean of 4.55. Well below the gap and above the vibrations, the mean gives a refractive index of 2.132, and the birefringence is 0.025.", "Born charges in e, as means over directions, with their range over an element's sites: Ba +2.82, Ho +3.70 to +3.84, Zn +2.07, O −2.52 to −2.45.", "Static permittivity, with the ions free and the cell held: 19.4 along a, 22.6 along b and 19.5 along c, with a mean of 20.5. Of the 16.0 that the ions add to the mean, 2.05 comes from the vibration at 209 cm⁻¹ (kinetic energy 88% O and 11% Zn), 1.98 from that at 287 cm⁻¹ (80% O and 15% Zn) and 1.90 from that at 262 cm⁻¹ (76% O and 14% Ho). The lowest vibration that adds 0.1 or more is at 70 cm⁻¹ (70% Ba and 25% Ho), and adds 0.24. The polar vibrations' mean frequency, weighted by what each adds and taken over inverse squares, is 154 cm⁻¹.", "Optical vibrations at Γ, without the longitudinal shift, run from 52 to 597 cm⁻¹, and number 105. The lowest one's kinetic energy is 53% Ho, 19% Ba and 19% O, and the highest one's 99% O. With the field that a long polar wave brings, the polar vibrations reach 595 cm⁻¹ at most, so the highest frequency is still the 597 of one that isn't polar."]}, "run_times": {"this_calculation": ["Our DFT code, PBE+D3 DFPT Γ-point phonons, permittivity and Born charges with their ground state (36 atoms, 24 k-points, 192-point k-mesh for the field's response in a reduced basis): 49 min on 16 vCPUs (Intel Xeon)."]}}